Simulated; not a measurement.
{"formula": "CaMg2(PO4)2", "space_group": "P-3", "property": "band gap under pressure", "method": {"name": "r²SCAN, from cells of slightly less and more volume with the shape and atoms relaxed, at 0 K", "program": "dft", "known_error": "In our tests of r²SCAN on nine mostly stiff crystals without moments, the gap's dE/d ln V was on average 1.0 eV from the measured one and its dE/dP 7 meV per GPa, though a soft crystal's error per GPa can be many times that."}, "notes": ["The remaining notes are on the crystal's structure and ground state.", "The gap in r²SCAN is typically 20 to 30% too narrow, by our tests."], "values": {"gap_slope_with_pressure_meV_per_GPa": 49.2, "gap_slope_with_log_volume_eV": -4.44, "least_direct_gap_slope_with_log_volume_eV": -4.44, "hydrostatic_bulk_modulus_GPa": 90.3}, "structure": {"cell": {"a": 5.152, "c": 7.576}, "sites": [["Ca", "1a", 0, 0, 0], ["Mg", "2d", "1/3", "2/3", 0.2958], ["P", "2d", "1/3", "2/3", 0.7439], ["O", "2d", "1/3", "2/3", 0.5448], ["O", "6g", 0.0411, 0.3946, 0.8137]], "relaxed_in": "r²SCAN", "starting_structure": "a calculated one, made by putting other elements into a structure from the Materials Project or the Crystallography Open Database and relaxing it with the learned potential PET-OMat"}, "ground_state": {"method": "r²SCAN", "program": "dft", "energy_above_hull_meV_per_atom": 26, "band_gap_eV": 5.67, "magnetic_order": "none"}, "notes_on_the_results": {"notes": ["With 2% less and more volume (steps of 0.02 in ln V), and the shape and atoms relaxed, the pressure changes by +1.90 and −1.71 GPa, which is a bulk modulus of 90.3 GPa. Each 1% of volume changes a by 0.32% and c by 0.36%.", "The r²SCAN gap changes by +89 meV when squeezed and by −89 meV when stretched, so dE/d ln V is −4.44 eV and dE/dP is 49.2 meV per GPa.", "The gap stays direct, so the least direct gap has nearly the same slope."]}, "run_times": {"this_property": ["r²SCAN relaxation in a fixed cell, 5 runs (13 atoms, 245 k-points): from 7 s (3 steps) to 12 s (6 steps) on 16 vCPUs (AMD EPYC), summing to 46 s.", "r²SCAN single point with band energies, 3 runs (13 atoms, bands at 48 k-points): from 8 s (48 k-points) to 13 s (75 k-points) on 4 vCPUs (AMD EPYC), summing to 30 s.", "Together these used 14 vCPU-minutes."]}}